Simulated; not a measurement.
{"material": "amorphous Hf₀.₉Sr₀.₁O₁.₉ on monolayer MoS₂", "family": "amorphous insulators on monolayer channels", "design": {"channel": "MoS2", "host": "Hf", "guest": "Sr", "share": 0.1, "nitrogen": 0}, "what": "one periodic stack of amorphous Hf₀.₉Sr₀.₁O₁.₉ and monolayer MoS₂, with two interfaces", "formula": "Hf34Mo12Sr4H8O76S24", "method": "A stack is periodic, with one perfect trigonal prismatic sheet of 12 formula units between the two faces of a film of the insulator. The film was melted and quenched alone by the learned potential PET-MAD, with every mass set to 25 u, and four hydrogens on each face, which extra anions balance (two H₂O in an oxide). Restraints kept it within 21 Å, the anions apart, and each hydrogen on an anion near its face. That potential, with D3's dispersion, laid the sheet on the film and set the stack's height. Then r²SCAN+rVV10 relaxed its atoms for up to about eight steps at Γ, and r²SCAN at one other k-point lined up the sheet and the film's middle by the potentials at their atoms. The insulator's edges are medians over 6 cells of the glass alone, which PET-MAD quenched and r²SCAN relaxed. They are from PBE0 with 1/ε∞ of exact exchange, in one snapshot of PET-MAD's zero-point and 300 K vibrations. The sheet is cut from the 2H crystal, as r²SCAN+rVV10 relaxes that. Its edges are the free sheet's in HSE06, each moved as spin–orbit coupling moves r²SCAN's. The code is our DFT code, but for the crystal, the spin–orbit shifts and the glass's ε∞, which are VASP's.", "check_against_measurements": {"summary": "This method failed its check, against 20 barriers for holes by photoemission on MoS₂ and WS₂ of one or more layers. A change of insulator was 1.31 eV off (root mean square), where 0.5 was allowed and predicting no change gives 1.28. The values were 1.0 eV off, and the worst, one each of TiO₂ and ZnO, 2.5 eV. Three changes of channel on silica were 0.95 eV off, against 0.57. Six conduction edges by internal photoemission were from 0.4 eV too low to 1.4 eV too high. These figures are from before hydrogen was tethered to the anions in the melt. The channel's gap, which the barrier for electrons subtracts, is unchecked, as are the density, the permittivity and the bonds.", "properties": {}}, "caveats": ["The barriers rest on the dipoles of the film's faces, which the potential and the assumed amount of hydrogen set, and the standard errors leave that out. The potential feels no long-range field, and nothing keeps a film unpolarised. So a stack's barriers are for the film's middle, between faces whose own can differ by 2 eV. An insulator that is grown on a sheet may meet it quite differently, and its screening of the sheet's gap isn't included.", "A stack has a gap if r²SCAN gives it over 0.3 eV at its one k-point. The others are averaged in, and the mean is unsound if they are the majority.", "By our own rule, a cell is partly crystallised if its cations' strongest Bragg peak is over half a perfect crystal's. Glassy ones have 0.15 to 0.4 of it, and some lie between.", "The hybrid's gaps of these glasses can miss those of real films by about 2 eV either way. Silica's is 9.9 eV against a measured 8.9 (Afanas'ev and Stesmans, 2000).", "The quick quench leaves defects in some films, such as molecules of water, or silicon with under four anions."], "against_photoemission": "This very pair wasn't compared. In the check's HfO₂ on multilayer MoS₂, the barrier for holes is 0.19 eV above the median of 2 series of measurements (whose values span 0.2 eV). This design may miss by another amount.", "this_stack": {"electron_barrier_ev": 2.411, "hole_barrier_ev": 1.635, "r2scan_gap_at_one_k_point_ev": 2.086}, "mean_of_all_stacks": {"electron_barrier_ev": 2.773, "hole_barrier_ev": 1.268, "percent_with_a_gap": 100.0}, "partly_crystallised": false, "strongest_bragg_peak_of_the_cations": 0.251, "closest_pair_across_without_hydrogen": {"atoms": "S–O", "angstrom": 2.82}, "hydrogens_on_no_anion": 0, "oxygens_with_two_or_more_hydrogens": 0, "quench_ps": 14.4, "structure_from_learned_potential": {"lattice_angstrom": [[11.0, 0.0, 0.0], [-5.5, 9.526, 0.0], [0.0, 0.0, 24.082]], "sites_fractional": [["Mo", 0.1232, 0.6574, 0.0656], ["S", 0.7924, 0.3233, 0.0002], ["S", 0.7903, 0.3255, 0.1293], ["Mo", 0.2917, 0.9928, 0.0652], ["S", 0.9585, 0.6605, 0.0006], ["S", 0.9537, 0.6553, 0.1282], ["Mo", 0.1255, 0.159, 0.0658], ["S", 0.792, 0.8266, 0.001], ["S", 0.7908, 0.8242, 0.1305], ["Mo", 0.2925, 0.4917, 0.0656], ["S", 0.9586, 0.1581, 0.0017], ["S", 0.9592, 0.1588, 0.1307], ["Mo", 0.4585, 0.8245, 0.0662], ["S", 0.1247, 0.4911, 0.0014], ["S", 0.1252, 0.4921, 0.1306], ["Mo", 0.457, 0.324, 0.0642], ["S", 0.1251, 0.9926, 0.0009], ["S", 0.1254, 0.9921, 0.1302], ["Mo", 0.6242, 0.6596, 0.0649], ["S", 0.2905, 0.3248, 0.0005], ["S", 0.2932, 0.3253, 0.1299], ["Mo", 0.7926, 0.992, 0.0664], ["S", 0.4581, 0.6591, 0.0009], ["S", 0.4586, 0.6584, 0.1304], ["Mo", 0.625, 0.1579, 0.0652], ["S", 0.2912, 0.8243, 0.0015], ["S", 0.2895, 0.8263, 0.1296], ["Mo", 0.7903, 0.4907, 0.0635], ["S", 0.4587, 0.1577, 0.0001], ["S", 0.4589, 0.1596, 0.1295], ["Mo", 0.9576, 0.8254, 0.0655], ["S", 0.6236, 0.4925, 0.9997], ["S", 0.6235, 0.4915, 0.1272], ["Mo", 0.9583, 0.3242, 0.066], ["S", 0.6264, 0.9907, 0.0018], ["S", 0.625, 0.9921, 0.1306], ["O", 0.3926, 0.5172, 0.494], ["O", 0.8784, 0.808, 0.4235], ["O", 0.8017, 0.4059, 0.7776], ["O", 0.0018, 0.725, 0.5269], ["O", 0.5854, 0.8494, 0.3451], ["Hf", 0.4987, 0.1649, 0.3069], ["Hf", 0.1465, 0.6612, 0.3845], ["Hf", 0.577, 0.499, 0.483], ["O", 0.2671, 0.9629, 0.6997], ["O", 0.5851, 0.5954, 0.4006], ["Hf", 0.7092, 0.0677, 0.6874], ["O", 0.9803, 0.5655, 0.8874], ["O", 0.8709, 0.2385, 0.3501], ["O", 0.117, 0.314, 0.3738], ["O", 0.3318, 0.8396, 0.34], ["Hf", 0.0223, 0.1536, 0.6506], ["O", 0.3189, 0.6107, 0.8757], ["Sr", 0.0165, 0.4566, 0.6756], ["O", 0.3643, 0.7671, 0.2413], ["O", 0.2155, 0.2081, 0.6982], ["Hf", 0.7851, 0.8216, 0.6602], ["O", 0.3305, 0.0355, 0.2604], ["Hf", 0.3074, 0.2334, 0.7749], ["O", 0.0655, 0.7821, 0.3377], ["O", 0.1646, 0.1371, 0.592], ["Hf", 0.0393, 0.3719, 0.3037], ["O", 0.9315, 0.5113, 0.365], ["O", 0.8644, 0.9748, 0.2841], ["O", 0.6147, 0.0751, 0.7628], ["Hf", 0.299, 0.5509, 0.7985], ["O", 0.9445, 0.7145, 0.7753], ["O", 0.5527, 0.6484, 0.2673], ["O", 0.4949, 0.9137, 0.6549], ["O", 0.1213, 0.2739, 0.2666], ["Hf", 0.7626, 0.3312, 0.4001], ["Hf", 0.9549, 0.1815, 0.4352], ["Hf", 0.2855, 0.4723, 0.4204], ["O", 0.7931, 0.6883, 0.3207], ["Hf", 0.7269, 0.0455, 0.3198], ["O", 0.0862, 0.3232, 0.6014], ["O", 0.4387, 0.1503, 0.7982], ["O", 0.1124, 0.5229, 0.7764], ["O", 0.3777, 0.4721, 0.6047], ["O", 0.4155, 0.7731, 0.7786], ["Sr", 0.4889, 0.7353, 0.5505], ["O", 0.6851, 0.7249, 0.4959], ["O", 0.3565, 0.6731, 0.396], ["O", 0.1292, 0.0715, 0.3671], ["O", 0.4705, 0.2941, 0.6243], ["O", 0.0394, 0.7142, 0.2364], ["O", 0.8682, 0.4418, 0.5923], ["O", 0.6681, 0.3878, 0.4561], ["O", 0.9174, 0.2093, 0.7023], ["O", 0.5005, 0.3522, 0.7298], ["Hf", 0.6214, 0.2664, 0.7472], ["Hf", 0.2142, 0.8671, 0.5182], ["O", 0.3005, 0.9823, 0.5894], ["O", 0.6515, 0.3679, 0.3407], ["O", 0.5622, 0.8826, 0.4609], ["O", 0.6667, 0.2246, 0.6723], ["Sr", 0.0401, 0.4633, 0.5281], ["Hf", 0.2428, 0.2562, 0.3248], ["O", 0.3862, 0.0915, 0.378], ["O", 0.5765, 0.7022, 0.6386], ["O", 0.2106, 0.8423, 0.8104], ["Hf", 0.5752, 0.5079, 0.3205], ["O", 0.4288, 0.3061, 0.2896], ["Sr", 0.6237, 0.2649, 0.5564], ["Hf", 0.9526, 0.8852, 0.35], ["Hf", 0.2358, 0.8332, 0.2658], ["O", 0.2585, 0.7332, 0.5615], ["Hf", 0.4763, 0.747, 0.701], ["Hf", 0.9172, 0.8666, 0.5056], ["O", 0.363, 0.4868, 0.3301], ["O", 0.9837, 0.9501, 0.6903], ["O", 0.6207, 0.1106, 0.3791], ["O", 0.2816, 0.3677, 0.8161], ["Hf", 0.3007, 0.1241, 0.6422], ["Hf", 0.2595, 0.3286, 0.5512], ["O", 0.4096, 0.0401, 0.4811], ["O", 0.476, 0.9496, 0.8828], ["O", 0.8332, 0.9958, 0.3856], ["O", 0.8945, 0.029, 0.4916], ["Hf", 0.0859, 0.8965, 0.746], ["O", 0.233, 0.8091, 0.4422], ["Hf", 0.307, 0.1405, 0.4437], ["O", 0.6883, 0.8822, 0.72], ["O", 0.0484, 0.705, 0.6484], ["Hf", 0.673, 0.8085, 0.4215], ["O", 0.4019, 0.2859, 0.5083], ["Hf", 0.5166, 0.4875, 0.6622], ["O", 0.1352, 0.9926, 0.4867], ["Hf", 0.2591, 0.8076, 0.6409], ["O", 0.903, 0.4078, 0.2559], ["O", 0.8159, 0.015, 0.6274], ["O", 0.7393, 0.6086, 0.6649], ["O", 0.2721, 0.6535, 0.6757], ["O", 0.6729, 0.5146, 0.5547], ["O", 0.7009, 0.4965, 0.2494], ["O", 0.4299, 0.5517, 0.7284], ["Hf", 0.4435, 0.9373, 0.4142], ["Hf", 0.4038, 0.691, 0.3089], ["Hf", 0.4329, 0.9572, 0.8063], ["O", 0.3522, 0.3208, 0.4037], ["O", 0.1371, 0.299, 0.4818], ["O", 0.1711, 0.5784, 0.3096], ["Hf", 0.9718, 0.5668, 0.8074], ["O", 0.851, 0.2709, 0.4636], ["Hf", 0.8664, 0.6185, 0.5967], ["O", 0.8664, 0.8146, 0.5862], ["O", 0.6374, 0.1187, 0.2693], ["O", 0.1442, 0.0506, 0.7967], ["Hf", 0.8969, 0.5921, 0.2896], ["O", 0.1224, 0.5121, 0.4367], ["H", 0.6379, 0.7221, 0.2513], ["H", 0.812, 0.3311, 0.2447], ["H", 0.8908, 0.9833, 0.2454], ["H", 0.6825, 0.514, 0.2118], ["H", 0.1798, 0.869, 0.8435], ["H", 0.5073, 0.0127, 0.9138], ["H", 0.0406, 0.5485, 0.9111], ["H", 0.365, 0.7058, 0.8891]]}, "structure_after_r2scan": {"lattice_angstrom": [[11.0, 0.0, 0.0], [-5.5, 9.526, 0.0], [0.0, 0.0, 24.082]], "sites_fractional": [["Mo", 0.0811, 0.6795, 0.0701], ["S", 0.7491, 0.3449, 0.0042], ["S", 0.7482, 0.3469, 0.134], ["Mo", 0.249, 0.0134, 0.0703], ["S", 0.9162, 0.681, 0.0043], ["S", 0.9119, 0.6781, 0.1333], ["Mo", 0.0825, 0.1801, 0.0702], ["S", 0.7501, 0.8484, 0.0044], ["S", 0.7478, 0.8448, 0.1345], ["Mo", 0.2498, 0.513, 0.0691], ["S", 0.9157, 0.1796, 0.0055], ["S", 0.9156, 0.1799, 0.1354], ["Mo", 0.4153, 0.8454, 0.0702], ["S", 0.0819, 0.5129, 0.0055], ["S", 0.0835, 0.5133, 0.1347], ["Mo", 0.4147, 0.3456, 0.0685], ["S", 0.0831, 0.0139, 0.0052], ["S", 0.0814, 0.0126, 0.1353], ["Mo", 0.5823, 0.6801, 0.0682], ["S", 0.2474, 0.3453, 0.0041], ["S", 0.2506, 0.3472, 0.1343], ["Mo", 0.7492, 0.0132, 0.0703], ["S", 0.4152, 0.6807, 0.0042], ["S", 0.4171, 0.678, 0.1336], ["Mo", 0.5818, 0.1797, 0.0697], ["S", 0.2484, 0.8462, 0.0055], ["S", 0.2486, 0.8461, 0.135], ["Mo", 0.7484, 0.5126, 0.068], ["S", 0.4147, 0.1779, 0.0045], ["S", 0.4163, 0.1816, 0.1345], ["Mo", 0.9153, 0.8464, 0.0694], ["S", 0.5813, 0.5126, 0.0032], ["S", 0.5812, 0.5131, 0.1323], ["Mo", 0.9153, 0.3461, 0.07], ["S", 0.5826, 0.0129, 0.006], ["S", 0.5814, 0.0126, 0.1351], ["O", 0.4091, 0.5137, 0.4929], ["O", 0.8932, 0.8045, 0.4223], ["O", 0.7984, 0.3866, 0.7848], ["O", 0.0209, 0.7277, 0.5277], ["O", 0.599, 0.8456, 0.3433], ["Hf", 0.5121, 0.16, 0.3054], ["Hf", 0.161, 0.6573, 0.3834], ["Hf", 0.5946, 0.4968, 0.4814], ["O", 0.2928, 0.9658, 0.6978], ["O", 0.5964, 0.5882, 0.3994], ["Hf", 0.7241, 0.0631, 0.6882], ["O", 0.9828, 0.5801, 0.8879], ["O", 0.8857, 0.2322, 0.3502], ["O", 0.1328, 0.3124, 0.3723], ["O", 0.3446, 0.8358, 0.3382], ["Hf", 0.0356, 0.1446, 0.6477], ["O", 0.3292, 0.5901, 0.8744], ["Sr", 0.0359, 0.4521, 0.6756], ["O", 0.3738, 0.7637, 0.2397], ["O", 0.2229, 0.2, 0.6948], ["Hf", 0.7944, 0.8168, 0.6581], ["O", 0.3432, 0.0301, 0.2593], ["Hf", 0.3049, 0.2069, 0.7729], ["O", 0.0772, 0.7755, 0.336], ["O", 0.1829, 0.1323, 0.59], ["Hf", 0.0519, 0.3679, 0.303], ["O", 0.9458, 0.5053, 0.3648], ["O", 0.8792, 0.9707, 0.283], ["O", 0.6184, 0.0596, 0.7626], ["Hf", 0.3048, 0.5331, 0.7971], ["O", 0.9506, 0.6894, 0.7677], ["O", 0.5691, 0.6483, 0.266], ["O", 0.5096, 0.9064, 0.6536], ["O", 0.1302, 0.2676, 0.2655], ["Hf", 0.7761, 0.3249, 0.3982], ["Hf", 0.9711, 0.1783, 0.4334], ["Hf", 0.3028, 0.4696, 0.4191], ["O", 0.8039, 0.6835, 0.3204], ["Hf", 0.7416, 0.0409, 0.3184], ["O", 0.1006, 0.3164, 0.599], ["O", 0.4424, 0.134, 0.7998], ["O", 0.1162, 0.5065, 0.7773], ["O", 0.3901, 0.4665, 0.6039], ["O", 0.4234, 0.7579, 0.779], ["Sr", 0.5046, 0.7314, 0.5497], ["O", 0.6999, 0.7222, 0.4939], ["O", 0.3714, 0.6698, 0.3936], ["O", 0.1401, 0.0666, 0.3641], ["O", 0.4895, 0.2956, 0.6195], ["O", 0.046, 0.6997, 0.2357], ["O", 0.8931, 0.4471, 0.5939], ["O", 0.681, 0.382, 0.4535], ["O", 0.9335, 0.2026, 0.7005], ["O", 0.4962, 0.3245, 0.7248], ["Hf", 0.6239, 0.25, 0.7493], ["Hf", 0.2333, 0.8678, 0.5173], ["O", 0.3224, 0.9849, 0.5877], ["O", 0.6698, 0.3662, 0.3374], ["O", 0.5754, 0.8765, 0.4588], ["O", 0.6803, 0.2187, 0.6743], ["Sr", 0.057, 0.4595, 0.5268], ["Hf", 0.2549, 0.2512, 0.323], ["O", 0.3994, 0.0871, 0.3762], ["O", 0.5859, 0.6933, 0.6385], ["O", 0.216, 0.8228, 0.8044], ["Hf", 0.5861, 0.5027, 0.3189], ["O", 0.4419, 0.3006, 0.2888], ["Sr", 0.6445, 0.2659, 0.5554], ["Hf", 0.965, 0.8792, 0.3485], ["Hf", 0.2437, 0.8271, 0.2644], ["O", 0.2735, 0.731, 0.561], ["Hf", 0.489, 0.7392, 0.702], ["Hf", 0.934, 0.8645, 0.5039], ["O", 0.3771, 0.4831, 0.3275], ["O", 0.9943, 0.9404, 0.6861], ["O", 0.633, 0.1058, 0.3767], ["O", 0.2815, 0.3463, 0.8119], ["Hf", 0.3231, 0.1265, 0.6415], ["Hf", 0.2743, 0.3228, 0.5499], ["O", 0.427, 0.0371, 0.4793], ["O", 0.4712, 0.9236, 0.8829], ["O", 0.8449, 0.9903, 0.3852], ["O", 0.9149, 0.0289, 0.4909], ["Hf", 0.0923, 0.867, 0.7348], ["O", 0.2487, 0.8044, 0.4416], ["Hf", 0.3254, 0.139, 0.4427], ["O", 0.7006, 0.8757, 0.7196], ["O", 0.0703, 0.7223, 0.6532], ["Hf", 0.6852, 0.8024, 0.4195], ["O", 0.4206, 0.2849, 0.5062], ["Hf", 0.528, 0.4803, 0.6616], ["O", 0.1528, 0.9908, 0.4845], ["Hf", 0.2846, 0.8117, 0.6396], ["O", 0.9085, 0.3961, 0.2566], ["O", 0.8242, 0.0084, 0.6261], ["O", 0.7516, 0.6033, 0.6631], ["O", 0.2855, 0.6512, 0.6754], ["O", 0.6986, 0.5152, 0.5514], ["O", 0.7107, 0.4944, 0.2468], ["O", 0.4416, 0.5424, 0.7278], ["Hf", 0.4569, 0.9314, 0.4124], ["Hf", 0.4168, 0.6874, 0.3067], ["Hf", 0.4372, 0.9408, 0.8065], ["O", 0.3654, 0.3162, 0.4012], ["O", 0.1539, 0.2961, 0.48], ["O", 0.1847, 0.5737, 0.3086], ["Hf", 0.9751, 0.5511, 0.8083], ["O", 0.8669, 0.2677, 0.4619], ["Hf", 0.8854, 0.6209, 0.5969], ["O", 0.8767, 0.8111, 0.584], ["O", 0.6549, 0.1173, 0.2681], ["O", 0.1437, 0.0211, 0.7873], ["Hf", 0.9044, 0.5822, 0.2895], ["O", 0.1397, 0.5099, 0.4358], ["H", 0.6577, 0.7248, 0.2533], ["H", 0.8164, 0.3162, 0.248], ["H", 0.9209, 0.9971, 0.2465], ["H", 0.6991, 0.5355, 0.2132], ["H", 0.1799, 0.8539, 0.8346], ["H", 0.5255, 0.9714, 0.9154], ["H", 0.033, 0.5624, 0.9165], ["H", 0.3772, 0.6849, 0.8884]]}, "definitions": "The barrier for holes is the channel's valence edge less the insulator's, and that for electrons is the insulator's conduction edge less the channel's. By our own rule, the glass's valence edge passes over one filled level for every 20 anions, which in oxides usually puts it 0.2 to 0.7 eV under the highest, and with nitrogen can put it further. Its conduction edge passes over up to as many empty levels that are spread over fewer than ten atoms.", "run_times": ["r²SCAN and HSE06 on the channel in our DFT code, 2 runs (3 to 12 atoms): 8 to 30 s each on 16 vCPUs (AMD EPYC, Intel Xeon).", "melt, quench and vibrations of the glass with PET-MAD, 6 runs (99 atoms): 795 to 2,281 s each on 4 vCPUs (AMD EPYC, Intel Xeon).", "r²SCAN relaxation of the glass in our DFT code, 6 runs (99 atoms): 167 to 501 s each on 16 vCPUs (AMD EPYC, Intel Xeon).", "levels of the glass in our DFT code, once with HSE06 and twice with dielectric-dependent PBE0, 6 runs (99 atoms): 521 to 1,054 s each on 16 vCPUs (AMD EPYC).", "melt and quench of the film with PET-MAD, 16 runs (122 atoms): 1,901 to 2,333 s each on 4 vCPUs (AMD EPYC).", "relaxation of the sheet on the film with PET-MAD and D3, 16 runs (158 atoms): 383 to 559 s each on 4 vCPUs (AMD EPYC).", "r²SCAN+rVV10 relaxation of the stack in our DFT code, 15 runs (158 atoms): 84 to 326 s each on 16 vCPUs (AMD EPYC, Intel Xeon).", "r²SCAN+rVV10 relaxation of the stack in our DFT code, with no result as it stopped with an error, 2 runs: 316 to 386 s each on 16 vCPUs (AMD EPYC, Intel Xeon)."]}